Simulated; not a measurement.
{"formula": "BiOBr", "space_group": "P4/nmm", "property": "the optical frequencies, with the atoms that move in each", "method": {"name": "lattice dynamics at Γ, starting from the crystal as relaxed in RPBE", "program": "our DFT code", "run_in": "RPBE", "as_run": ["Our DFT code calculated the vibrations at Γ by perturbation theory in RPBE, for the relaxed crystal."], "in_general": "The harmonic frequencies at the zone centre of the primitive cell are calculated in the ground state's own method and magnetic order, for a metal or an insulator. They leave out the longitudinal shift, anharmonicity and the rest of the zone, so they can't show that a crystal is stable. Against 15 or more crystals' measurements, r²SCAN's and HSE06's highest frequency was typically 2 or 3% off, more if soft. Our DFT code gives the force constants, or VASP the forces on displaced atoms, from which our own scripts take them. The scripts impose the crystal's symmetry and the acoustic sum rule, and find the modes."}, "notes": ["Our DFT code calculated the vibrations at Γ by perturbation theory in RPBE, for the relaxed crystal."], "caution": "Some of these results are doubtful; see the notes after them.", "structure": {"origin_choice": 2, "cell": {"a": 3.986, "c": 10.441}, "sites": [["Bi", "2c", 0.25, 0.25, 0.1218], ["O", "2a", 0.75, 0.25, 0], ["Br", "2c", 0.25, 0.25, 0.72]], "relaxed_in": "RPBE", "starting_structure": "a measured one from the Crystallography Open Database"}, "values": {"lowest_optical_vibration_at_Γ_in_cm⁻¹": 31, "highest_vibration_at_Γ_without_the_longitudinal_shift_in_cm⁻¹": 460}, "notes_on_the_results": {"notes": ["Optical vibrations at Γ in cm⁻¹, each with the element that has the largest share of its kinetic energy: 31 (×2, 71% Br), 37 (×2, 52% Br), 64 (×2, 52% Bi), 92 (88% Br), 109 (74% Br), 153 (88% Bi), 242 (×2, 94% O), 350 (100% O), 402 (×2, 100% O), 460 (94% O). In a polar crystal these are the transverse frequencies.", "Each element's frequency in cm⁻¹, if one of its atoms moved in every primitive cell, all in step, with the other atoms held, as a root mean square over sites and directions: Bi 88, O 355 and Br 71. That leaves out the forces between an atom and its own copies, the nearest 4.0 Å away, so an atom that moved alone could be far faster. The root mean square of all the frequencies at Γ, with the three acoustic ones as zero, is 215 cm⁻¹."], "on_the_method": {"caveats": ["Its layers, chains or molecules are all but unbound in this functional, so its volume probably depends on where the relaxation stopped."]}}, "run_times": {"this_calculation": ["Our DFT code, RPBE DFPT Γ-point phonons with their ground state (6 atoms, 100 k-points): 32 s on 4 vCPUs (AMD EPYC)."]}}